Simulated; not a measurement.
{"formula": "Rb3Np3ZrSe8", "space_group": "R-3m", "property": "magnetic ordering temperature, exchange couplings and magnons", "method": {"name": "r²SCAN+rVV10 fit to collinear orders' energies, with a classical Monte Carlo", "program": "The DFT code and UppASD 6.0.2", "known_error": "Our tests had too few crystals with such spins to give its error."}, "notes": ["These values belong to the calculated collinear order, which may well not be the real one, and another order would have others.", "The couplings are from the energies of collinear orders, with the relaxed crystal held. 11 runs were made, in cells of up to 30 atoms. The k-meshes have 18 to 50 points.", "The Curie–Weiss temperature is much rougher than an ordering temperature, and can have the wrong sign where couplings compete.", "With the same couplings, quantum spins S would have mean-field and Curie–Weiss temperatures (S + 1)/S times as large as these classical ones.", "The remaining notes are on the crystal's structure and ground state.", "A partly filled 5f shell has several states in r²SCAN, and a calculation can end in one that is up to 0.1 eV per atom above the lowest, with another gap and another ranking of the magnetic orders.", "The ground state's moments on neptunium are the spins alone, without the orbital moments that spin–orbit coupling brings. The real moments on neptunium, and their order, may be quite different, or they may vanish.", "r²SCAN puts the filled 5f levels of neptunium too high and the empty ones too low, so the real gap may be much wider than r²SCAN's.", "With spin–orbit coupling a gap in r²SCAN+rVV10 is usually too narrow, so it needn't be nearer the real one than the gap without.", "r²SCAN+rVV10 can choose the wrong magnetic order, or give one to a crystal that really has none."], "caution": "Some of these results are doubtful; see the notes after them.", "structure": {"cell": {"a": 8.415, "c": 24.062}, "sites": [["Rb", "9d", 0.5, 0, 0.5], ["Np", "9e", 0.5, 0, 0], ["Zr", "3a", 0, 0, 0], ["Se", "6c", 0, 0, 0.2659], ["Se", "18h", 0.1559, 0.8441, 0.0636]], "relaxed_in": "r²SCAN+rVV10", "starting_structure": "a calculated one from the Alexandria database"}, "values": {"curie_temperature_K": null}, "ground_state": {"method": "r²SCAN+rVV10", "program": "dft", "energy_above_hull_meV_per_atom": 4, "magnetic_order": "ferromagnetic", "kind_of_order_is_decided_in_this_method": false}, "notes_on_the_results": {"notes": ["The fit is too poor for any of the figures below to be given as a value. Such a misfit comes from couplings of more than two spins, from orbitals that are filled differently in different orders, or from longer couplings than could be fitted.", "They are fitted to E = −Σ J e·e over pairs of unit vectors, so a positive J favours parallel spins. There are 5 couplings, out to 8.4 Å, which take in those of longer bonds. Of the couplings, 4 are too small to tell from none, and taken as none. The fit misses the energies by 14 meV per spin, where those energies span 78 meV per spin. The spins are Np 4.0 μB, by the orders' net moments. Spin–orbit coupling is left out, and the functional describes the f moments of Np badly, so what follows may be far from the truth.", "The chief couplings in meV, each with the first atom's number of such neighbours: Np–Np +20.1 (4 at 4.21 Å).", "All of one atom's couplings add up to: Np +80.3 meV.", "In the model this order is stable against every small turn, so no spiral, canting or other order lies lower.", "In a classical Monte Carlo (UppASD) it orders at 120 K, against 311 K in mean field. In one direction its order has next to no stiffness, since its layers or chains are hardly coupled or since couplings cancel, and a lone layer or chain of such spins never quite orders. So the Monte Carlo's figure is only an estimate: the temperature at which the order spreads across the finite sample that was simulated, or across one of its layers. Whether and where the real crystal orders would depend on its anisotropy and on quantum fluctuations, which are left out. The Curie–Weiss temperature is +311 K for these classical spins.", "Magnons, by UppASD's linear spin-wave theory without anisotropy: their band is 60 meV wide, and some spins twist almost freely, at least in one direction, so no stiffness is given for the long waves.", "The remaining notes are on the crystal's structure and ground state.", "The magnetic order is undecided, since the lowest states are too close to rank with confidence.", "The gap depends on the order: in r²SCAN+rVV10 and on the same k-points, another state, with opposed spins and no net moment, has a gap that is 0.08 eV wider."]}, "run_times": {"this_property": ["r²SCAN+rVV10 single point, 11 runs (spin-polarised): from 2.5 min (15 atoms, 50 k-points) to 59 min (30 atoms, 18 k-points) on 16 vCPUs, summing to 3.0 h.", "UppASD, classical Heisenberg Monte Carlo temperature scan with the model's ground state and spin waves (3 spins and 6 couplings per cell, supercells of some thousands of spins): 36 s on 16 vCPUs (AMD EPYC).", "Together these used 48 vCPU-hours."]}}